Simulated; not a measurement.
{"formula": "CaFe2(P2O7)2", "space_group": "P-1", "property": "relaxed structure and formation energy", "method": {"name": "r²SCAN+U (U = 2.5 eV on Fe)", "program": "dft", "known_error": "On oxides and halides with a U in our tests, it missed measured formation enthalpies by 0.03 eV per atom and volumes by 1% on average. Its competing phases and elements may have used any of our builds. Put on one zero, their energies agreed within 0.13 meV per atom in nine of ten, but about one magnetic run in fifty ended in another state."}, "notes": ["A learned potential took the relaxation's first steps, and DFT finished it. No distortion of lower symmetry was looked for, except any that an order of spins or orbitals brings, so the crystal may be unstable against one.", "The hull is built from a list of measured and predicted phases of these elements, in the same method. Most of those were relaxed by a learned potential and then loosely by DFT, which in a few left the potential's cell as it was.", "The energies of the metals with a U, and of O₂, F₂ and Cl₂, each have a shift that is fitted to measured formation enthalpies.", "A label such as Fe1 counts that element's sites, in the structure's order.", "The formation energy is relative to fcc Ca, Fe's fitted energy, black P (measured enthalpies usually start from red P or else from white P, which lies higher) and O₂'s fitted energy.", "Our list of phases has no other structure of this formula, so none was compared.", "In our tests on oxides, the gap in r²SCAN with a U missed measured ones by 0.5 eV on average, and was about as often too wide as too narrow.", "r²SCAN+U can choose the wrong magnetic order, or give one to a crystal that really has none."], "structure": {"cell": {"a": 4.794, "b": 7.06, "c": 7.817, "alpha": 89.41, "beta": 88.05, "gamma": 72.41}, "sites": [["Ca", "1a", 0, 0, 0], ["Fe", "1b", 0, 0, 0.5], ["Fe", "1e", 0.5, 0.5, 0], ["P", "2i", 0.0408, 0.3802, 0.2452], ["P", "2i", 0.3852, 0.2189, 0.7112], ["O", "2i", 0.0912, 0.2039, 0.3612], ["O", "2i", 0.1014, 0.6604, 0.9191], ["O", "2i", 0.1842, 0.0863, 0.7224], ["O", "2i", 0.1885, 0.438, 0.6615], ["O", "2i", 0.3188, 0.4331, 0.2076], ["O", "2i", 0.385, 0.8276, 0.4295], ["O", "2i", 0.5071, 0.2289, 0.8902]], "relaxed_in": "r²SCAN+U (U = 2.5 eV on Fe)", "before_relaxation": {"source": "a guess, made by putting other elements into another crystal's structure, and relaxing or resizing it with learned potentials", "space_group": "P-1", "cell": {"a": 4.823, "b": 7.061, "c": 7.863, "alpha": 89.39, "beta": 87.29, "gamma": 72.61}, "sites": [["Ca", "1a", 0, 0, 0], ["Fe", "1b", 0, 0, 0.5], ["Fe", "1e", 0.5, 0.5, 0], ["P", "2i", 0.0272, 0.3813, 0.247], ["P", "2i", 0.3839, 0.2183, 0.7107], ["O", "2i", 0.0801, 0.2062, 0.3631], ["O", "2i", 0.1186, 0.6618, 0.9121], ["O", "2i", 0.1801, 0.0882, 0.7228], ["O", "2i", 0.1972, 0.4372, 0.6582], ["O", "2i", 0.3008, 0.4353, 0.2017], ["O", "2i", 0.3843, 0.834, 0.4275], ["O", "2i", 0.4975, 0.2316, 0.8888]]}}, "values": {"formation_energy_eV_per_atom": -2.476, "energy_above_hull_meV_per_atom": 0, "band_gap_eV": 2.72, "gap_is_direct": false, "least_direct_gap_eV": 2.8, "density_g_per_cm3": 3.29, "volume_Å3_per_atom": 12.0, "magnetic_order": "ferrimagnetic", "kind_of_order_is_decided_in_this_method": true, "net_moment_μB_per_formula_unit": 0.0, "dimensions_of_bonding": 3, "is_polar": false, "nearest_neighbours_Å": {"P–O": 1.5, "Fe–O": 1.94, "Ca–O": 2.39}, "neighbours": {"Ca": "6 O (2 at 2.39, 2 at 2.45 and 2 at 2.59 Å) [2 more O at 3.28 Å]", "Fe1 and Fe2": "6 O at 1.94 to 2.15 Å [FeO₆ octahedron, uneven bonds, angles 83 to 97°]", "P1 and P2": "4 O at 1.50 to 1.60 Å", "O1, O5 and O6": "1 P at 1.50 to 1.51 Å and 1 Fe at 1.94 Å (P–O–Fe 134 to 158°)", "O2, O3 and O7": "1 P at 1.53 to 1.55 Å, 1 Fe at 2.02 to 2.15 Å (P–O–Fe 122 to 125°) and 1 Ca at 2.39 to 2.59 Å", "O4": "2 P at 1.58 and 1.60 Å (137° apart)"}, "shortest_distances_of_other_pairs_Å": {"Ca–Fe": 3.62}, "lowest_mixture_of_other_formulas": [{"formula": "Fe4(P2O7)3", "space_group": "P2_1/c", "share_of_atoms": 0.738, "formation_energy_eV_per_atom": -2.243, "structure_is_from": "the Materials Project"}, {"formula": "Ca2P2O7", "space_group": "P4_1", "share_of_atoms": 0.262, "formation_energy_eV_per_atom": -3.098}], "energy_above_that_mixture_meV_per_atom": -10}, "notes_on_the_results": {"notes": ["Through its 6 O, Ca shares edges with 2 Fe, and corners with 2 Fe and 6 P. Through its 6 O, Fe1 shares corners with 2 Ca and 6 P. Through its 6 O, Fe2 shares edges with 2 Ca, and corners with 6 P. Through its 4 O, P1 shares corners with 1 Ca, 3 Fe and 1 P (P–O–P 137°). Through its 4 O, P2 shares corners with 2 Ca, 3 Fe and 1 P (P–O–P 137°).", "Its opposed Fe moments are equal, as in an antiferromagnet, and it counts as ferrimagnetic only because no symmetry relates their sites.", "Occupations of the d shells' natural orbitals, out of 1 for each spin, with U = 2.5 eV on Fe: Fe1, majority 1.00, 0.99 × 4 and minority 0.22, 0.19, 0.10, 0.09, 0.08; Fe2, majority 1.00 × 2, 0.99 × 3 and minority 0.25, 0.21, 0.11, 0.08, 0.05.", "The band gap runs from the top of the valence bands at the zone-boundary point k = (0, 0, 0.5) in the spin of the negative moments to the bottom of the conduction bands at the zone-boundary point k = (0.5, 0.5, 0.5) in the other. The least direct gap within one spin lies at the zone-boundary point k = (0.5, 0.5, 0.5). Here k is in the reciprocal axes of the conventional cell."]}, "run_times": {"relaxation_and_ground_state": ["The learned potential PET-OMat, first guess at the structure, which DFT may not use (21 atoms): 14 s on 4 vCPUs (AMD EPYC).", "r²SCAN+U single point, 19 runs (spin-polarised): from 7 s (21 atoms, 48 k-points, light settings) to 51 s (42 atoms, 80 k-points) on 16 vCPUs (AMD EPYC), summing to 5.7 min.", "r²SCAN+U single point (21 atoms, 48 k-points, light settings): 16 s on 4 vCPUs (AMD EPYC).", "r²SCAN+U relaxation (21 atoms, 48 k-points, spin-polarised, 6 steps): 19 s on 16 vCPUs (AMD EPYC).", "r²SCAN+U single point with band energies, 3 runs (21 atoms, 160 k-points, spin-polarised): from 22 s (bands at 15 k-points) to 50 s (bands at 154 k-points) on 16 vCPUs (AMD EPYC), summing to 1.8 min.", "Together these used 2.1 vCPU-hours."]}}